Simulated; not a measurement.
{"formula": "La7Fe2Zn", "space_group": "P4/mbm", "property": "magnetic ground state among collinear orders", "method": {"name": "r²SCAN", "program": "dft", "known_error": "On metals of V to Ni other than oxides and halides in our tests, it told rightly whether a magnet has a net moment or is an antiferromagnet in 82 of 96, made strong magnets' net moments 14% too large on average, and gave moments to 13 of 22 that have no magnetic order. Its competing phases and elements may have used any of our builds. Put on one zero, their energies agreed within 0.13 meV per atom in nine of ten, but about one magnetic run in fifty ended in another state."}, "notes": ["The moments are spins alone, and a site's is that within a sphere whose radius is about 0.4 of its atom's shortest bond.", "A label such as La3 counts that element's sites, in the structure's order.", "r²SCAN puts the magnetic metals Cr, Fe and Co too low in energy beside many of their compounds, so one that has been made can seem unstable, most of all where that element is among its competing phases.", "Plain r²SCAN's moments in the antiferromagnetic metals that we tested were about right where the measured ones are large, but 1 to 2 μB too high where those are about 2 μB or less. Plain r²SCAN also gives moments, small or large, to many metals that have no magnetic order."], "caution": "Some of these results are doubtful; see the notes after them.", "values": {"magnetic_order": "antiferromagnetic", "kind_of_order_is_decided_in_this_method": true, "net_moment_μB_per_formula_unit": 0.0, "site_moments_μB": {"La3": [0.15, -0.15], "Fe": [2.51, -2.51]}, "list_of_orders_from_another_structure_or_filling": [{"order": "the ground state's order (spins opposed in none of the Fe–Fe pairs at 3.90 Å, all at 4.65 Å and half at 6.87 Å)", "energy_meV_per_magnetic_atom": -57}, {"order": "spins opposed in none of the Fe–Fe pairs at 3.90 Å, half at 4.65 Å and half at 6.87 Å", "energy_meV_per_magnetic_atom": -27}, {"order": "parallel spins", "energy_meV_per_magnetic_atom": 0}, {"order": "spins opposed in none of the Fe–Fe pairs at 3.90 Å, none at 4.65 Å and half at 6.87 Å", "energy_meV_per_magnetic_atom": 5.8}, {"order": "spins opposed in all of the Fe–Fe pairs at 3.90 Å, none at 4.65 Å and all at 6.87 Å", "energy_meV_per_magnetic_atom": 88}]}, "structure": {"cell": {"a": 12.541, "c": 3.888}, "sites": [["La", "2c", 0, 0.5, 0.5], ["La", "4g", 0.1836, 0.6836, 0], ["La", "8j", 0.0607, 0.2056, 0.5], ["Fe", "4g", 0.3669, 0.8669, 0], ["Zn", "2a", 0, 0, 0]], "relaxed_in": "r²SCAN", "starting_structure": "a guess, made by putting other elements into another crystal's structure, and relaxing or resizing it with learned potentials"}, "ground_state": {"method": "r²SCAN", "program": "dft", "energy_above_hull_meV_per_atom": 132}, "notes_on_the_results": {"notes": ["By their coarse meshes of k-points, the list's energies can be several meV off.", "The runs in the list of orders had another structure, spin state or filling of the orbitals than the ground state, so their energies don't measure the coupling of its spins.", "Spins are parallel out to 3.89 Å, and opposed in all of the Fe–Fe pairs at 4.72 Å and in all at 6.12 Å. The spins form alternating (100) layers, 2.9 to 3.3 Å apart.", "This is the lowest state found from ten collinear starts. The list's distances and energies, per Fe, are from rougher runs with fewer k-points, on the structure to which parallel spins first relaxed. With the two compared states relaxed and with the full k-points, this state lies 50 meV per Fe below parallel spins. The list leaves out further states, from +11.6 up.", "Parallel spins gain 29 meV per Fe by a distortion that changes the crystal's symmetry, to which an opposed order led, and the comparison allows for that.", "In its magnetic order, a distortion shifts atoms by up to 0.04 Å, which is averaged out in the structure that is given."]}}